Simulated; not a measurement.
{"formula": "CaY2Se2S2", "space_group": "P2/m", "property": "infrared spectrum", "method": {"name": "r²SCAN+rVV10, from the harmonic vibrations at Γ and the Born charges, with the response to a field in r²SCAN", "program": "dft", "known_error": "In our tests of r²SCAN on 200 measured infrared and Raman lines of 41 crystals, half of the frequencies were within 1.6% and nine in ten within 7%, soft ones worst, but no intensity was compared with a measurement."}, "notes": ["By symmetry, the optical modes are 4Ag + 2Bg, seen in Raman spectra alone; and 4Au + 8Bu, seen in infrared spectra alone.", "Only a few kinds of bond are examined in naming a mode's motion, so it may also stretch others.", "The lines are at their harmonic, transverse frequencies. Stability away from Γ wasn't calculated. Intensities are areas, averaged over directions and for a mole of the formula as it's written. A relative one has the largest as 100, and is null where symmetry forbids the line. Brackets give the direction of the field that is absorbed. Only the main shares of the kinetic energy are given.", "The remaining notes are on the crystal's structure and ground state.", "The gap in r²SCAN+rVV10 is typically 20 to 30% too narrow, by our tests."], "caution": "Some of these results are doubtful; see the notes after them.", "structure": {"cell": {"a": 6.849, "b": 4.07, "c": 6.934, "beta": 105.11}, "sites": [["Ca", "1a", 0, 0, 0], ["Y", "1f", 0, 0.5, 0.5], ["Y", "1g", 0.5, 0, 0.5], ["Se", "2n", 0.2691, 0.5, 0.2457], ["S", "2m", 0.2228, 0, 0.7148]], "relaxed_in": "r²SCAN+rVV10", "starting_structure": "a calculated one, made by putting other elements into a structure from the Materials Project or the Crystallography Open Database and relaxing it with the learned potential PET-OMat"}, "values": {"infrared_active_lines": 12, "strongest_line_cm-1": 176, "its_intensity_km_per_mol": 589, "total_intensity_km_per_mol": 3039, "highest_polar_longitudinal_frequency_cm-1": 348, "lines": [{"frequency_cm-1": 80, "symmetry": "Bu (⊥ b)", "relative_intensity": 0, "raman_active": false, "kinetic_energy": "Y 61%, S 15%"}, {"frequency_cm-1": 102, "symmetry": "Au (∥ b)", "relative_intensity": 0, "raman_active": false, "kinetic_energy": "Y 63%, S 19%, Se 15%"}, {"frequency_cm-1": 126, "symmetry": "Bu (⊥ b)", "relative_intensity": 9, "raman_active": false, "kinetic_energy": "Y 40%, Se 29%, Ca 22%"}, {"frequency_cm-1": 133, "symmetry": "Au (∥ b)", "relative_intensity": 12, "raman_active": false, "kinetic_energy": "Y 54%, Ca 35%"}, {"frequency_cm-1": 136, "symmetry": "Ag", "relative_intensity": null, "raman_active": true, "kinetic_energy": "Se 98%"}, {"frequency_cm-1": 140, "symmetry": "Bg", "relative_intensity": null, "raman_active": true, "kinetic_energy": "Se 100%"}, {"frequency_cm-1": 158, "symmetry": "Ag", "relative_intensity": null, "raman_active": true, "kinetic_energy": "Se 94%"}, {"frequency_cm-1": 158, "symmetry": "Bu (⊥ b)", "relative_intensity": 58, "raman_active": false, "kinetic_energy": "Y 65%, Se 28%"}, {"frequency_cm-1": 176, "symmetry": "Au (∥ b)", "relative_intensity": 100, "raman_active": false, "kinetic_energy": "Ca 52%, Se 35%"}, {"frequency_cm-1": 176, "symmetry": "Bu (⊥ b)", "relative_intensity": 43, "raman_active": false, "kinetic_energy": "Se 42%, Ca 39%, Y 15%"}, {"frequency_cm-1": 184, "symmetry": "Bu (⊥ b)", "relative_intensity": 59, "raman_active": false, "kinetic_energy": "Ca 40%, S 31%, Y 24%"}, {"frequency_cm-1": 203, "symmetry": "Au (∥ b)", "relative_intensity": 70, "raman_active": false, "kinetic_energy": "S 65%, Y 32%", "motion": "stretches Y–S"}, {"frequency_cm-1": 208, "symmetry": "Bg", "relative_intensity": null, "raman_active": true, "kinetic_energy": "S 100%", "motion": "stretches Y–S"}, {"frequency_cm-1": 242, "symmetry": "Bu (⊥ b)", "relative_intensity": 7, "raman_active": false, "kinetic_energy": "Y 52%, Ca 37%"}, {"frequency_cm-1": 250, "symmetry": "Ag", "relative_intensity": null, "raman_active": true, "kinetic_energy": "S 98%", "motion": "stretches Y–S"}, {"frequency_cm-1": 257, "symmetry": "Bu (⊥ b)", "relative_intensity": 86, "raman_active": false, "kinetic_energy": "S 47%, Y 27%, Ca 26%", "motion": "stretches Ca–S and Y–S"}, {"frequency_cm-1": 272, "symmetry": "Bu (⊥ b)", "relative_intensity": 72, "raman_active": false, "kinetic_energy": "S 62%, Y 35%", "motion": "stretches Y–S"}, {"frequency_cm-1": 277, "symmetry": "Ag", "relative_intensity": null, "raman_active": true, "kinetic_energy": "S 94%", "motion": "stretches Y–S and Ca–S"}]}, "ground_state": {"method": "r²SCAN+rVV10", "program": "dft", "energy_above_hull_meV_per_atom": 38, "magnetic_order": "none"}, "notes_on_the_results": {"notes": ["The second strongest line, at 257 cm⁻¹, is 86% as strong as the strongest, so a small error could make them change places.", "The Born charges, as means over directions and each element's atoms, are 2.62 for Ca, 3.51 for Y, −2.33 for Se and −2.49 for S. A line's dipole needn't follow from the mean Born charges, since their principal values run from 2.11 to 3.49 for Ca, from 2.08 to 4.90 for Y, from −2.72 to −1.57 for Se and from −3.27 to −1.66 for S."]}, "run_times": {"this_property": ["r²SCAN+rVV10 finite-difference Γ-point phonons with their ground state (7 atoms, 80 k-points): 35 s on 16 vCPUs (Intel Xeon).", "r²SCAN DFPT permittivity and Born charges with their ground state (7 atoms, 80 k-points, further k-points of its own for the field's response): 13 s on 16 vCPUs (AMD EPYC).", "Together these used 13 vCPU-minutes."]}}